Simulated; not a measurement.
{"formula": "Lu2Mo3O12", "space_group": "Pbcn", "property": "point defect", "of": {"defect": "Mo on Lu's site"}, "method": {"name": "HSE06 supercell at one k-point, with the atoms held where r²SCAN left them after a search in PBEsol, and corrected for its size", "program": "VASP 6.6.1, with our DFT code for the band gap and the permittivities, and pydefect 0.10.1 for the correction"}, "notes": ["Charges from +3 to −3 were calculated, in a supercell of 68 atoms whose images lie 9.9 Å apart. There, at one mean-value k-point, away from Γ, VASP relaxed 27 defect structures with PBEsol, and then, with r²SCAN, the best at each charge that the defect held. A relaxation stops, often at its first step in the second functional, once it is predicted to gain under 4 meV more in the first or 8 meV in the second, and that gain is counted. One that runs out of steps may have up to 50 meV left. The size correction (after Kumagai and Oba) uses a static permittivity of 6.7 to 7.3 by axis.", "Where Mo has a partly filled d or f shell, its levels are less sure, since its structures and spins come from semilocal functionals, and a hybrid too can misplace such a shell.", "Each charge's spin was chosen at a k-point that splits degenerate levels, and in PBEsol unless another came close there, so a higher one may be the true one. Only the nearest neighbours are listed, so longer bonds may be left out.", "In such a compound of Mo, HSE06's gap may be too wide as well as too narrow, and the levels' depths err with it.", "The remaining notes are on the crystal's structure and ground state.", "In a wide-gap oxide of Ti, V, Nb, Ta, Mo or W, the gap in r²SCAN is typically 0 to 15% below the measured edge of absorption, by our tests."], "caution": "Some of these results are doubtful; see the notes after them.", "values": {"host_band_gap_eV": 5.49, "stable_charges": null, "transition_levels": [{"charges": "+3/+2", "above_valence_band_eV": null, "below_conduction_band_eV": null}, {"charges": "+2/+1", "above_valence_band_eV": null, "below_conduction_band_eV": null}, {"charges": "+1/0", "above_valence_band_eV": 3.21, "below_conduction_band_eV": 2.28}]}, "structure": {"cell": {"a": 13.753, "b": 9.877, "c": 9.982}, "sites": [["Lu", "8d", 0.1183, 0.2492, 0.0338], ["Mo", "4c", 0, 0.974, 0.25], ["Mo", "8d", 0.1439, 0.3939, 0.383], ["O", "8d", 0.0312, 0.3221, 0.4268], ["O", "8d", 0.0602, 0.1286, 0.8682], ["O", "8d", 0.0858, 0.0778, 0.1684], ["O", "8d", 0.1399, 0.4298, 0.9102], ["O", "8d", 0.1668, 0.3616, 0.2122], ["O", "8d", 0.2364, 0.3216, 0.4826]], "relaxed_in": "r²SCAN", "starting_structure": "a calculated one from the Materials Project"}, "ground_state": {"method": "r²SCAN", "program": "our DFT code", "energy_above_hull_meV_per_atom": 0, "magnetic_order": "none"}, "notes_on_the_results": {"notes": ["VASP then ran HSE06 on six of the defect's structures and on the perfect cell, with the atoms held. Those are the states that were stable in r²SCAN or might become so, with any other spin that lay lowest in PBEsol but that neither of the two could hold, and the hybrid hasn't tested any other charge. The valence-band top is the perfect cell's highest level, moved by r²SCAN's step from its k-point to the true top, and the gap of 5.5 eV is HSE06's by our DFT code.", "The study in r²SCAN has these doubts. At a charge of −1, but for the move of the conduction-band bottom to HSE06's, electrons are bound hardly more deeply than in the perfect crystal, if at all, and may lie on the host. So that charge isn't counted. A separate search, for the crystal's doping limits, found this defect lower, with a formation energy at the valence-band top of −6.74 eV at a charge of +3. So which charges are stable isn't settled, nor is any level or energy that this undercuts. Whether a charge more negative than 0 is stable isn't known, since that turns on an energy that this method can't give. The hybrid ran only on its structures, so a level beside a charge of +3, +2 and −1 isn't settled here either.", "As the Fermi level rises through the gap, the defect's charge seems to go from +3 to +2, then +1, then 0. (+3/+2) isn't settled, and came out 1.35 eV above the valence-band top and 4.14 eV below the conduction-band bottom. (+2/+1) isn't settled, and came out 2.32 eV above the valence-band top and 3.17 eV below the conduction-band bottom. (+1/0) lies 3.21 eV above the valence-band top and 2.28 eV below the conduction-band bottom. No negative state was found to be stable in the gap (though the crossing (0/−1) lies only 0.08 eV inside the conduction band).", "Counting from the valence-band top, the study from r²SCAN's energies, in the same gap, has (+3/+2) at 1.56 eV; (+2/+1) at 2.43 eV; (+1/0) at 3.21 eV; (0/−1) at 5.19 eV. Not all of that study's levels are settled.", "At a charge of +3, it has 6 O at 1.86 to 1.95 Å, where Lu had 6 O at 2.18 to 2.21 Å. At a charge of +2, with one unpaired electron and 80% of the atoms' spin on one Mo, it has 6 O at 1.87 to 1.99 Å, where Lu had 6 O at 2.18 to 2.21 Å. At a charge of +1, with two unpaired electrons and 83% of the atoms' spin on one Mo, it has 6 O at 1.96 to 2.06 Å, where Lu had 6 O at 2.18 to 2.21 Å. At a charge of 0, with three unpaired electrons and 77% of the atoms' spin on one Mo, it has 6 O at 2.05 Å, where Lu had 6 O at 2.18 to 2.21 Å.", "At a charge of +3, HSE06 leaves a force of 1.2 eV/Å, net of any in the perfect cell, on an atom, so that state might gain up to some tenths of an eV by relaxing."], "on_the_method": {"known_error": "This sort of defect wasn't checked systematically, but donors' levels deeper than 0.1 eV were 0.3 eV from measured ones on average, and anion vacancies' 0.5 eV."}}, "run_times": {"this_property": ["Our DFT code, r²SCAN single point (68 atoms, 8 k-points): 43 s on 4 vCPUs (Intel Xeon 6975P-C).", "Our DFT code, HSE06 single point with band energies (68 atoms, 4 k-points, bands at 4 k-points): 17 min on 32 vCPUs (AMD EPYC).", "Our DFT code, r²SCAN single point with band energies (68 atoms, 3×3×3 k-mesh, bands at 4 k-points): 2.1 min on 4 vCPUs (Intel Xeon Platinum 8259CL).", "Our DFT code, r²SCAN DFPT Γ-point phonons, permittivity and Born charges with their ground state (68 atoms, 8 k-points, further k-points of its own for the field's response): 8.0 min on 16 vCPUs (AMD EPYC).", "pydefect, finite-size charge corrections, 35 runs: 1 to 4 s each on 4 vCPUs, summing to 81 s.", "Its runs, timed or not, include those on the perfect crystal, and the semilocal search for the defect's structures."]}}